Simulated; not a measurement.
{"formula": "Cs2SeI4", "space_group": "I4/mmm", "property": "relaxed structure and formation energy", "method": {"name": "r²SCAN+rVV10", "program": "dft"}, "notes": ["A learned potential took the relaxation's first steps, and DFT finished it. No distortion of lower symmetry was looked for, except any that an order of spins or orbitals brings, so the crystal may be unstable against one.", "The values with spin–orbit coupling rest on a further run, with no atom moved. All the others leave it out.", "The hull is built from a list of measured and predicted phases of these elements, in the same method. Most of those were relaxed by a learned potential and then loosely by DFT, which in a few left the potential's cell as it was.", "The formation energy is relative to bcc Cs, trigonal Se and solid I₂.", "Our list of phases has no other structure of this formula, so none was compared.", "The gap of a halide in r²SCAN+rVV10 is typically 25 to 35% too narrow, by our tests."], "structure": {"cell": {"a": 8.284, "c": 10.143}, "sites": [["Cs", "4d", 0, 0.5, 0.25], ["Se", "2a", 0, 0, 0], ["I", "8h", 0.2417, 0.2417, 0]], "relaxed_in": "r²SCAN+rVV10", "before_relaxation": {"source": "a calculated one from the Alexandria database", "space_group": "I4/mmm", "cell": {"a": 8.557, "c": 10.494}, "sites": [["Cs", "4d", 0, 0.5, 0.25], ["Se", "2a", 0, 0, 0], ["I", "8h", 0.2349, 0.2349, 0]]}}, "values": {"formation_energy_eV_per_atom": -1.006, "energy_above_hull_meV_per_atom": 54, "cohesive_energy_eV_per_atom": 2.44, "band_gap_eV": 1.68, "gap_is_direct": false, "least_direct_gap_eV": 1.76, "density_g_per_cm3": 4.07, "volume_Å3_per_atom": 49.72, "magnetic_order": "none", "formation_energy_with_spin_orbit_eV_per_atom": -0.997, "band_gap_with_spin_orbit_eV": 1.66, "least_direct_gap_with_spin_orbit_eV": 1.71, "dimensions_of_bonding": 3, "is_polar": false, "nearest_neighbours_Å": {"Se–I": 2.83, "Cs–I": 3.88}, "neighbours": {"Cs": "8 I at 3.88 Å [distorted CsI₈ cube]", "Se": "4 I at 2.83 Å [SeI₄ square]", "I": "1 Se at 2.83 Å and 4 Cs at 3.88 Å"}, "lowest_mixture_of_other_formulas": [{"formula": "CsI3", "space_group": "Pnma", "share_of_atoms": 0.571, "formation_energy_eV_per_atom": -0.954, "structure_is_from": "the Materials Project"}, {"formula": "CsI", "space_group": "Pm-3m", "share_of_atoms": 0.286, "formation_energy_eV_per_atom": -1.802, "structure_is_from": "the Materials Project"}, {"formula": "Se", "share_of_atoms": 0.143}], "energy_above_that_mixture_meV_per_atom": 54}, "notes_on_the_results": {"notes": ["The relaxed crystal is itself among the listed phases, one from Alexandria.", "No moments survive from a start with parallel spins.", "The band gap is indirect, from the zone-boundary point k = (0.5, 0.5, 0.5) to a point near k = (0.48, 0, 0.07). The least direct gap lies at a point near k = (0.48, 0, 0.07). Here k is in the reciprocal axes of the conventional cell."], "on_the_method": {"known_error": "On compounds with a large volume per atom in our tests, it missed measured formation enthalpies by 0.06 eV per atom and volumes by 1.7% on average. Its competing phases and elements may have used any of our builds. Put on one zero, their energies agreed within 0.13 meV per atom in nine of ten, but about one magnetic run in fifty ended in another state."}}, "run_times": {"relaxation_and_ground_state": ["The learned potential PET-MAD, first guess at the structure, which DFT may not use (7 atoms): 14 s on 4 vCPUs (AMD EPYC).", "r²SCAN+rVV10 single point, 2 runs (7 atoms): 5 s (16 k-points) and 8 s (3×3×3 k-mesh, spin-polarised) on 4 vCPUs (AMD EPYC).", "r²SCAN+rVV10 relaxation (7 atoms, 3×3×3 k-mesh, 6 steps): 12 s on 4 vCPUs (AMD EPYC).", "r²SCAN+rVV10 relaxation (7 atoms, 5×5×5 k-mesh, 5 steps): 11 s on 16 vCPUs (Intel Xeon).", "r²SCAN+rVV10 single point with band energies, 4 runs (7 atoms, 3×3×3 k-mesh): from 7 s (bands at 17 k-points) to 16 s (bands at 31 k-points) on 4 vCPUs, summing to 39 s.", "r²SCAN+rVV10+SOC single point with band energies (7 atoms, 16 k-points, bands at 10 k-points): 12 s on 16 vCPUs (Intel Xeon).", "Together these used 11 vCPU-minutes."]}}